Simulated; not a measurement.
{"material": "amorphous Sb₂Se₃", "nominal_atomic_percent": {"Sb": 40.0, "Se": 60.0}, "how_its_cells_were_made": "A learned potential (a NEP) cooled 6 melts of about 100 atoms (starting temperature 1200 K) at 0.7 to 2.1 K/ps, under 0.3 GPa, and another, PET-MAD, annealed them. VASP, in r²SCAN+rVV10 without spin, then relaxed each glass's atoms and volume at 0 K. The melts were cooled under a load, which was chosen to bring six trial glasses near their measured densities. So fast a quench leaves more disorder than a real glass has, and the composition may really crystallise or unmix.", "cell": "Number 4 of 6. One cell's values scatter about the glass's.", "atoms_in_the_cell": {"Sb": 40, "Se": 60}, "structure": {"method": "A learned potential's quench, last relaxed in r²SCAN+rVV10 by our DFT code.", "cubic_cell_side_angstrom": 14.513, "positions_angstrom": {"Sb": [[12.15, 13.23, 8.68], [14.46, 4.01, 14.35], [12.54, 7.64, 0.49], [3.87, 6.98, 3.83], [9.93, 5.84, 11.39], [5.73, 0.35, 6.3], [7.75, 3.05, 7.95], [10.85, 8.97, 13.08], [5.15, 5.9, 0.46], [5.55, 11.93, 14.1], [0.18, 10.48, 10.68], [2.3, 8.1, 7.42], [2.76, 0.54, 3.9], [3.6, 4.34, 6.81], [10.96, 1.43, 14.46], [14.01, 2.48, 3.6], [0.18, 6.61, 11.04], [2.48, 10.61, 4.48], [3.65, 12.77, 11.23], [0.3, 13.7, 1.23], [11.86, 6.39, 7.8], [11.73, 2.43, 7.84], [12.65, 11.52, 5.17], [12.39, 12.69, 13.27], [0.54, 0.67, 7.83], [2.09, 10.11, 0.38], [4.98, 11.5, 7.77], [7.29, 2.67, 11.58], [11.65, 5.44, 4.12], [8.88, 11.66, 5.94], [6.4, 13.87, 2.56], [7.17, 9.09, 11.9], [7.51, 6.5, 3.37], [1.23, 0.96, 12.08], [8.18, 7.04, 7.99], [3.73, 4.9, 10.31], [5.16, 1.7, 0.12], [8.2, 2.72, 4.05], [10.16, 9.6, 3.02], [8.2, 12.25, 9.58]], "Se": [[13.0, 2.24, 13.13], [5.39, 1.88, 4.26], [6.49, 12.46, 4.74], [1.78, 4.13, 8.73], [13.92, 5.01, 2.87], [12.45, 9.16, 4.1], [5.86, 5.67, 5.18], [8.51, 8.16, 13.94], [11.81, 4.76, 9.84], [8.59, 0.71, 2.45], [2.74, 7.03, 11.42], [9.6, 5.31, 6.64], [8.14, 11.5, 12.08], [1.46, 3.52, 12.14], [0.73, 9.91, 6.24], [3.15, 0.23, 13.79], [7.62, 5.52, 10.11], [1.65, 2.58, 5.1], [12.34, 5.55, 13.54], [7.57, 11.92, 1.21], [0.14, 12.64, 8.4], [8.74, 1.28, 6.2], [13.4, 1.53, 9.7], [5.19, 2.38, 8.23], [10.16, 8.12, 9.24], [7.16, 10.14, 8.45], [14.19, 7.97, 8.87], [10.47, 6.97, 2.09], [7.05, 0.62, 13.19], [9.26, 3.73, 12.9], [1.92, 8.61, 2.8], [0.48, 13.62, 3.81], [8.8, 1.49, 9.76], [5.96, 13.54, 9.28], [12.2, 14.06, 1.46], [8.71, 9.17, 5.2], [3.34, 10.69, 9.58], [1.43, 12.03, 12.51], [10.72, 3.27, 3.1], [14.38, 10.93, 1.33], [2.77, 0.46, 9.98], [11.43, 10.95, 7.42], [3.3, 5.09, 2.09], [13.22, 4.09, 6.55], [5.06, 9.48, 13.38], [4.73, 6.24, 8.26], [10.58, 14.34, 12.42], [3.67, 11.86, 1.48], [7.21, 4.71, 1.48], [4.32, 9.16, 5.75], [5.83, 8.2, 2.4], [10.85, 11.08, 0.07], [3.22, 13.84, 6.2], [10.43, 12.43, 3.97], [14.35, 8.69, 12.62], [4.86, 3.86, 13.29], [1.08, 1.99, 1.56], [12.69, 0.34, 6.38], [1.86, 6.23, 5.59], [12.19, 11.33, 10.91]]}}, "density": {"method": "The volume that VASP's r²SCAN+rVV10 gave after the learned potential's quench.", "known_error": "It was about 4% under the measured density in 32 chalcogenide glasses and films.", "g_per_cm3": 5.22}, "thermal_conductivity": {"method": "Calculated by the harmonic theory of Allen and Feldman, in r²SCAN+rVV10 without spin, by our plane-wave PAW DFT code. That relaxed the cell's atoms again at its volume, to 0.003 eV/Å, and found its force constants by perturbation theory, at 300 eV and Γ. They were interpolated to 4×4×4 wavevectors. The long-ranged forces of the Born charges are left out in this cell, where the filled and empty levels at that k-point, which may be a defect's, lie within 0.5 eV, and the levels there are smeared by 0.05 eV. A mode's diffusivity sums its couplings to the others by the heat flux, and we gave that sum's delta function a Gaussian's standard deviation of 0.32 meV, which is four spacings of the lower half of the modes. The modes have Bose–Einstein statistics, and the structure is frozen at every temperature. Anharmonicity, the long free paths of sound waves, any electrons' heat and a film's interfaces are left out.", "known_error": "It usually reads low, and it failed its check on changes. For about 35 chalcogenide glasses and films at room temperature, it gave a median of about 0.75 of the measured value, and 0.6 to 1.15 for eight in ten. Most bulk selenides read about 0.7, as did Ge₂Sb₂Te₅, the best-measured film, while one laboratory's films and two Te-rich glasses mostly read high. It followed the changes among bulk Ge–Ga–Se glasses, but among like tellurides it did worse than assuming none. Other temperatures are unchecked, and many such glasses soften or crystallise below 600 K.", "at_300_k_w_per_m_k": 0.177, "along_x_y_and_z_at_300_k_w_per_m_k": [0.173, 0.175, 0.183], "by_temperature_w_per_m_k": {"100 K": 0.158, "150 K": 0.169, "200 K": 0.173, "250 K": 0.176, "300 K": 0.177, "400 K": 0.178, "500 K": 0.179, "600 K": 0.179}}, "notes_on_the_results": {"remarks": ["1 of the 6 melts showed Bragg peaks at first, and ended amorphous only when cooled again, faster."]}, "run_times": ["r²SCAN+rVV10 relaxation, perturbation theory and Allen–Feldman sums in our DFT code (100 atoms): 1,105 s on 16 vCPUs (AMD EPYC)."]}